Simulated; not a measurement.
{"formula": "Fe2P5O15", "space_group": "Pc", "property": "spontaneous polarisation and its reversal", "method": {"name": "r²SCAN+U (U = 2.5 eV on Fe), with a search for a non-polar structure from which the Berry phase could be followed, at 0 K", "program": "The DFT code, with our own scripts for that search", "known_error": "The error of these figures isn't known, since our tests against measurement counted no such run."}, "notes": ["References were sought only in the crystal's primitive cell. An antipolar order that needs a larger cell wasn't tried, and could lie far lower, even below the crystal.", "The search can miss a real ferroelectric, as in our tests it did NaNO₂, which reverses by turning its groups.", "The remaining notes are on the crystal's structure and ground state.", "In our tests on oxides, the gap in r²SCAN with a U missed measured ones by 0.5 eV on average, and was about as often too wide as too narrow.", "r²SCAN+U can choose the wrong magnetic order, or give one to a crystal that really has none."], "caution": "Some of these results are doubtful; see the notes after them.", "structure": {"cell": {"a": 5.257, "b": 8.056, "c": 13.409, "beta": 106.85}, "sites": [["Fe", "2a", 0, 0.2091, 0], ["Fe", "2a", 0.1402, 0.2146, 0.4382], ["P", "2a", 0.0694, 0.4339, 0.2231], ["P", "2a", 0.4262, 0.3196, 0.8608], ["P", "2a", 0.5779, 0.0249, 0.3244], ["P", "2a", 0.563, -0.008, 0.6069], ["P", "2a", 0.7194, 0.3261, 0.5777], ["O", "2a", 0.133, 0.3284, 0.1436], ["O", "2a", 0.2184, 0.2873, 0.9129], ["O", "2a", 0.3062, 0.4363, 0.7615], ["O", "2a", 0.2756, 0.0311, 0.5511], ["O", "2a", 0.4013, 0.1275, 0.3678], ["O", "2a", 0.4585, 0.1536, 0.7963], ["O", "2a", 0.4355, 0.3602, 0.5194], ["O", "2a", 0.5693, 0.0947, 0.213], ["O", "2a", 0.6949, 0.3773, 0.919], ["O", "2a", 0.7256, 0.1587, 0.644], ["O", "2a", 0.7045, 0.1134, 0.0509], ["O", "2a", 0.8119, 0.4537, 0.6702], ["O", "2a", 0.8685, 0.0194, 0.3856], ["O", "2a", 0.9178, 0.3097, 0.5186], ["O", "2a", 1.0065, 0.3567, 0.3153]], "relaxed_in": "r²SCAN+U (U = 2.5 eV on Fe)", "starting_structure": "a calculated one from the Materials Project"}, "values": {"spontaneous_polarisation_μC_per_cm2": null, "switching_barrier_upper_bound_meV_per_atom": null, "polar_well_depth_upper_bound_meV_per_atom": null, "ideal_switching_field_upper_bound_MV_per_cm": null}, "ground_state": {"method": "r²SCAN+U", "program": "dft", "energy_above_hull_meV_per_atom": 28, "magnetic_order": "ferrimagnetic", "kind_of_order_is_decided_in_this_method": false}, "notes_on_the_results": {"notes": ["This run failed a check, so its figures are only in these notes, as calculated, and aren't given as values. The non-polar structure that was found is so distant that, without a firm path to it, it says little of the polar well.", "No polarisation or barrier is given. The reference is a non-polar structure halfway to the reversed crystal, but a point on the way to it came out with no gap, or one under 0.15 eV, which in a magnet may be a failing of the calculation. Each atom is taken straight to a nearby place of its kind in the reversed copy, so routes on which a group turns far, and most on which layers slide, aren't tried.", "Relaxed with its symmetry held, the reference has space group P2/c, and came out 122 meV per atom above the crystal.", "With its own axes and origin, it has a = 5.773 Å, b = 8.209 Å, c = 12.419 Å and beta = 111.88°, with Fe at 2e (0, 0.1433, 0.25), Fe at 2e (0, 0.7286, 0.25), P at 2f (0.5, 0.5092, 0.25), P at 4g (0.2398, 0.2715, 0.0561), P at 4g (0.497, 0.0326, 0.8609), O at 2f (0.5, 0.0639, 0.25), O at 4g (0.0707, 0.2256, 0.1182), O at 4g (0.1384, 0.3344, 0.936), O at 4g (0.2151, 0.0627, 0.8263), O at 4g (0.2707, 0.4033, 0.7459), O at 4g (0.328, 0.1677, 0.6043), O at 4g (0.4251, 0.123, 0.0558) and O at 4g (0.443, 0.3955, 0.1396).", "This reference did relax, but we give no depth for the polar well where a calculation on its route failed or is in doubt.", "The search found only far references, which take a large shear, or a shift of over 1.2 Å for some atom or 0.56 Å as a root mean square. A real crystal may well not switch by so long a route.", "With a U this crystal's electrons have several states, which weren't searched again in the reference. That could therefore lie lower, so its energy, the well's depth and the field aren't given as values. Where a reference slides back into the crystal, it is relaxed again from a symmetric filling of the orbitals, which can leave it tens of meV per atom too high.", "The remaining notes are on the crystal's structure and ground state.", "The crystal's relaxation moved far from the starting structure.", "The magnetic order is undecided, since the lowest states are too close to rank with confidence."]}, "run_times": {"this_property": ["r²SCAN+U relaxation, 2 runs (44 atoms, spin-polarised): 41 s (32 k-points, 2 steps) and 5.5 min (36 k-points, 16 steps) on 16 vCPUs (Intel Xeon).", "r²SCAN+U single point (44 atoms, 72 k-points, spin-polarised): 48 s on 16 vCPUs (Intel Xeon).", "r²SCAN+U single point with band energies, 2 runs (44 atoms, 72 k-points, spin-polarised): 24 s (bands at 11 k-points) and 1.8 min (bands at 54 k-points) on 16 vCPUs.", "r²SCAN+U single point with Berry-phase polarisation, 17 runs (44 atoms, 45 k-points, spin-polarised): 15 s to 2.0 min each on 16 vCPUs, summing to 16 min.", "r²SCAN+U single point with Berry-phase polarisation, with its SCF unconverged, 2 runs (44 atoms, 45 k-points, spin-polarised): 14 to 39 min each on 16 vCPUs (Intel Xeon).", "Together these used 21 vCPU-hours."]}}